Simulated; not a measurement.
{"formula": "Tl2SrO4", "space_group": "Pnma", "property": "band gap under pressure", "method": {"name": "r²SCAN, from cells of slightly less and more volume with the shape and atoms relaxed, at 0 K", "program": "our DFT code", "known_error": "In our tests of r²SCAN on nine mostly stiff crystals without moments, the gap's dE/d ln V was on average 1.0 eV from the measured one and its dE/dP 7 meV per GPa, though a soft crystal's error per GPa can be many times that."}, "notes": ["The slopes leave out spin–orbit coupling, which can change them."], "caution": "The crystal's structure or ground state is in some doubt; see the notes after the results.", "structure": {"cell": {"a": 10.076, "b": 3.43, "c": 11.767}, "sites": [["Tl", "4c", 0.0769, 0.25, 0.3907], ["Tl", "4c", 0.0789, 0.25, 0.8917], ["Sr", "4c", 0.246, 0.25, 0.1514], ["O", "4c", 0.0864, 0.25, 0.5745], ["O", "4c", 0.2883, 0.25, 0.8211], ["O", "4c", 0.3748, 0.25, 0.5233], ["O", "4c", 0.4817, 0.25, 0.2795]], "relaxed_in": "r²SCAN", "starting_structure": "a measured one from the Crystallography Open Database"}, "values": {"gap_slope_with_pressure_meV_per_GPa": 34.1, "gap_slope_with_log_volume_eV": -3.97, "least_direct_gap_slope_with_log_volume_eV": -3.97, "hydrostatic_bulk_modulus_GPa": 116}, "ground_state": {"method": "r²SCAN", "program": "our DFT code", "energy_above_hull_meV_per_atom": 0, "band_gap_eV": 0.47, "band_gap_with_spin_orbit_eV": 0.46, "magnetic_order": "none"}, "notes_on_the_results": {"notes": ["With 2% less and more volume (steps of 0.02 in ln V), and the shape and atoms relaxed, the pressure changes by +2.42 and −2.23 GPa, which is a bulk modulus of 116 GPa. Each 1% of volume changes a by 0.44%, b by 0.30% and c by 0.26%.", "The r²SCAN gap changes by +82 meV when squeezed and by −77 meV when stretched, so dE/d ln V is −3.97 eV and dE/dP is 34.1 meV per GPa.", "The gap stays direct, so the least direct gap has nearly the same slope.", "The remaining notes are on the crystal's structure and ground state.", "Only estimates put some other structures of this formula higher, so one may still be lower. They rest partly on a stored DFT result in ABINIT's r²SCAN, shifted by a fit to the scale of our DFT code's r²SCAN, and partly on a structure that a learned potential relaxed, and DFT didn't.", "In r²SCAN, a gap as narrow as this crystal's is often half the real one, or less."]}, "run_times": {"this_property": ["Our DFT code, r²SCAN relaxation in a fixed cell, 8 runs (28 atoms, 96 k-points): from 13 s (3 steps) to 27 s (4 steps) on 16 vCPUs (AMD EPYC), summing to 2.8 min.", "Our DFT code, r²SCAN single point with band energies, 3 runs (28 atoms, bands at 36 k-points): from 8 s (56 k-points) to 14 s (81 k-points) on 16 vCPUs (AMD EPYC), summing to 33 s.", "Together these used 54 vCPU-minutes."]}}